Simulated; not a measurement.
{"title": "The resistivity that dilute C adds to Al3Sc", "method": "Plane-wave PAW DFT in our DFT code, at 570 eV with a Fermi–Dirac smearing of 0.1 eV. In a small cell of 64 sites, r²SCAN relaxed each defect from one or more shaken starts with no symmetry, and the lowest end was searched for lower electronic and magnetic states in each functional but LAK, which is run without spin, and only where r²SCAN finds no moment. A moment that gains under 0.01 eV is dropped. That form, and up to two within 0.2 eV of it, were then relaxed with their symmetry held in a large cell of 216 sites at the crystal's own lattice, which chose between them. The resistivity is that of a lone defect in the infinite metal, to all orders in the large cell's self-consistent potential (on 3×3×3 k-points), and is averaged over its equivalent sites and orientations. One at.% is one defect for each 100 of the crystal's atoms. PBEsol, RPBE and LAK take the same structure, scaled to their own volume of the crystal. It's the cold, dilute limit, with no phonons, clusters or Kondo effect, and with no spin–orbit coupling unless that is named.", "our tests": "In our r²SCAN tests on about ten symmetric defects in six good metals, a denser mesh or a smearing of 0.04 eV changed the resistivity by at most 2%, and a cell of half the size by at most 4% (or 5% for one very weak scatterer). On 28 impurities' places, about twice as many fresh starts of the same kinds found nothing lower by more than about 0.01 eV, but other kinds of start often did. The functionals' spread is no bound on the error. Every guest between the sites also had a separate search, which began with it in a host atom's place. That found a lower form for about one in twelve, all in compounds, and their records give that form or tell of it. About half of all the guests between the sites also had a wider search in VASP, which led to a form lower than ours for about 4% of them, so some of the rest probably have one too. Where H, B, C, N, O, F, P, S, Cl or Ar stands for a host atom, it was also searched from farther off that site. That found a lower form or pair at about one site in five, as their records say. Other guests had that search only in a few roomy hosts. About 600 of the searched sites also had a wider search in VASP, which led to a still lower form or pair at about 4% of them, so some of the rest probably have one too.", "lab check": "This method passed its lab check on elemental metals. The main method differed from the measured residual resistivities of 67 solutes and vacancies, in 12 elemental metals, by 30% on average, where our limit for passing is 35%. The 6 vacancies were off by a factor of 1.6 on average (5 too high), and the 12 solutes in cobalt by a factor of 1.6 on average (11 too low). The worst was a magnetic solute, too low by a factor of 4.9 in r²SCAN, but within a quarter in three other functionals. The main method differed from 6 less certain values, among them Ru's only two, by a factor of 2.3 on average. We found no measurement for Rh, Ir or a compound.", "host": {"formula": "Al3Sc", "structure": "L12", "space group": "Pm-3m (221)", "a, b and c in r²SCAN, Å": [4.087, 4.087, 4.087]}, "defects": [{"defect": "C between the sites", "the added resistivity in the dilute limit, in µΩ·cm per at.%, as a mean over directions": {"r²SCAN": 14.0, "PBEsol": 13.9, "RPBE": 14.5, "LAK": 13.9}, "the methods' range, as % of their mean": 4, "that resistivity from the small cell, in r²SCAN": {"relaxed": 14.0}, "the relaxed defect, in r²SCAN": {"nearest atoms' distances from it, Å (and those of their sites in the perfect crystal)": ["4 Al at 2.03 (2.04)", "2 Sc at 2.17 (2.04)"], "largest move of a host atom, Å": 0.13, "swelling of the crystal at a fixed number of sites, Å³, from the stress": 7.8, "Bader charge, e": -3.26, "host atoms' median Bader charges, e": {"Sc": 1.26, "Al": -0.42}}, "search": {"starts": 7, "of which ended in this form": 3, "next lowest ends, in r²SCAN": [{"eV higher, in the small cell": 1.49, "nearest atoms": {"Al": 4}, "shortest distance, Å": 1.88}]}}, {"defect": "C beside a vacancy on the Sc site", "the added resistivity in the dilute limit, in µΩ·cm per at.%, as a mean over directions": {"r²SCAN": 21.4, "PBEsol": 21.3, "RPBE": 21.6, "LAK": 21.3}, "the methods' range, as % of their mean": 1, "that resistivity from the small cell, in r²SCAN": {"relaxed": 21.3, "with the host's atoms left on their sites": 21.7}, "the relaxed defect, in r²SCAN": {"nearest atoms' distances from it, Å (and those of their sites in the perfect crystal)": ["4 Al at 1.98 (2.05)", "1 Sc at 2.24 (2.15)"], "largest move of a host atom, Å": 0.12, "distance from the site's middle, Å": 1.93, "swelling of the crystal at a fixed number of sites, Å³, from the stress": -1.3, "Bader charge, e": -3.19, "host atoms' median Bader charges, e": {"Sc": 1.26, "Al": -0.42}}, "search": {"starts": 6, "of which ended in this form": 4, "next lowest ends, in r²SCAN": [{"eV higher, in the small cell": 0.77, "nearest atoms": {"Al": 5, "Sc": 1}, "shortest distance, Å": 2.03}]}, "doubts": ["Some of these results are doubtful; see the notes after them."], "notes_on_the_results": {"doubts": ["In r²SCAN it lies 0.2 eV above two separate defects, C between the sites and a vacancy on the Sc site, so it's probably only metastable against parting into those."]}}, {"defect": "C bound to a vacancy on the Al site", "the added resistivity in the dilute limit, in µΩ·cm per at.%, as a mean over directions": {"r²SCAN": 17.9, "PBEsol": 17.2, "RPBE": 17.8, "LAK": 18.2}, "the methods' range, as % of their mean": 6, "that resistivity from the small cell, in r²SCAN": {"relaxed": 17.7, "with the host's atoms left on their sites": 18.9}, "the relaxed defect, in r²SCAN": {"nearest atoms' distances from it, Å (and those of their sites in the perfect crystal)": ["2 Al at 1.97 (2.05)", "1 Al at 2.00 (1.95)", "2 Sc at 2.14 (2.05)"], "largest move of a host atom, Å": 0.15, "distance from the site's middle, Å": 2.14, "swelling of the crystal at a fixed number of sites, Å³, from the stress": 7.0, "Bader charge, e": -2.86, "host atoms' median Bader charges, e": {"Sc": 1.26, "Al": -0.42}}, "search": {"starts": 9, "of which ended in this form": 2, "next lowest ends, in r²SCAN": [{"eV higher, in the small cell": 0.88, "nearest atoms": {"Al": 3, "Sc": 3}, "shortest distance, Å": 2.01}, {"eV higher, in the small cell": 1.23, "nearest atoms": {"Al": 4}, "shortest distance, Å": 2.16}, {"eV higher, in the small cell": 1.3, "nearest atoms": {"Al": 3, "Sc": 2}, "shortest distance, Å": 2.03}]}}], "where it sits": {"about": "Each place's energy over the lowest one's, in eV, with any host atom that it replaces returned to the crystal. Vibrations are left out, and this doesn't say how much dissolves. The energies depend on the host's chemical potentials, and are given at the two outer bounds, where one of its own point defects costs nothing. A compound that forms a second phase first can stop an eV or more short of either. A functional is left out if those defects lack it, or if in it they would form by themselves. A place that is lowest at both bounds is lowest at any composition, and otherwise these don't settle it.", "at the bound that is rich in Al": {"between the sites": {"r²SCAN": 0.0, "PBEsol": 0.0, "RPBE": 0.0}, "beside a vacancy on the Sc site": {"r²SCAN": 0.19, "PBEsol": 0.24, "RPBE": 0.2}, "bound to a vacancy on the Al site": {"r²SCAN": 1.55, "PBEsol": 1.66, "RPBE": 1.34}}, "at the bound that is rich in Sc": {"between the sites": {"r²SCAN": 0.0, "PBEsol": 0.0, "RPBE": 0.0}, "beside a vacancy on the Sc site": {"r²SCAN": 2.78, "PBEsol": 2.77, "RPBE": 2.43}, "bound to a vacancy on the Al site": {"r²SCAN": 0.69, "PBEsol": 0.81, "RPBE": 0.59}}, "halfway between those": {"between the sites": {"r²SCAN": 0.0, "PBEsol": 0.0, "RPBE": 0.0}, "beside a vacancy on the Sc site": {"r²SCAN": 1.48, "PBEsol": 1.51, "RPBE": 1.32}, "bound to a vacancy on the Al site": {"r²SCAN": 1.12, "PBEsol": 1.24, "RPBE": 0.97}}}, "series": ["The resistivity of C between the sites in conductors for wiring", "The resistivity of foreign atoms between the sites of Al3Sc", "The resistivity of C in place of an atom in conductors for wiring", "The resistivity of foreign atoms on the Sc site of Al3Sc", "The resistivity of foreign atoms on the Al site of Al3Sc"], "structures, in r²SCAN": {"crystal": {"primitive vectors, Å": [[4.0871, 0.0, 0.0], [0.0, 4.0871, 0.0], [0.0, 0.0, 4.0871]], "atoms, Å": ["Sc 0 0 0", "Al 0 2.0435 2.0435", "Al 2.0435 0 2.0435", "Al 2.0435 2.0435 0"], "supercell, in primitive vectors": [[3, 0, 3], [0, 3, 3], [-3, 0, 3]]}, "C between the sites": {"place in the crystal, Å": [0.0, 0.0, 2.044], "nearest atoms, from there": ["C 0 0 0", "Al 0 2.028 0", "Al 2.028 0 0", "Al 0 -2.028 0", "Al -2.028 0 0", "Sc 0 0 -2.171", "Sc 0 0 2.171", "Al -2.063 2.063 2.083", "Al -2.063 -2.063 -2.083", "Al -2.063 -2.063 2.083", "Al 2.063 2.063 -2.083", "Al 2.063 2.063 2.083", "Al 2.063 -2.063 -2.083", "Al 2.063 -2.063 2.083", "Al -2.063 2.063 -2.083"]}, "C beside a vacancy on the Sc site": {"place in the crystal, Å": [0.0, 0.0, 0.0], "nearest atoms, from there": ["C 0 1.934 0", "Al 0 1.935 1.984", "Al 1.984 1.935 0", "Al 0 1.935 -1.984", "Al -1.984 1.935 0", "Al -1.992 -1.983 0", "Al 0 -1.983 -1.992", "Al 0 -1.983 1.992", "Al 1.992 -1.983 0", "Al 2.035 -0.045 2.035", "Al 2.035 -0.045 -2.035", "Al -2.035 -0.045 -2.035", "Al -2.035 -0.045 2.035", "Sc 0 -4.085 0", "Sc 4.097 -0.012 0", "Sc 0 -0.012 4.097", "Sc 0 -0.012 -4.097", "Sc -4.097 -0.012 0", "Sc 0 4.17 0", "Al 4.056 2.028 -2.046", "Al 4.056 2.028 2.046", "Al -2.046 2.028 4.056", "Al 2.046 2.028 4.056", "Al 2.046 2.028 -4.056", "Al -4.056 2.028 -2.046", "Al -2.046 2.028 -4.056", "Al -4.056 2.028 2.046"]}, "C bound to a vacancy on the Al site": {"place in the crystal, Å": [0.0, 2.044, 2.044], "nearest atoms, from there": ["C 0 -2.141 0", "Al 1.96 -1.921 0", "Al -1.96 -1.921 0", "Al 2.023 1.983 0", "Al -2.023 1.983 0", "Sc 0 2.049 2.059", "Sc 0 2.049 -2.059", "Al -2.045 0.03 2.086", "Al 2.045 0.03 -2.086", "Al 2.045 0.03 2.086", "Al -2.045 0.03 -2.086", "Sc 0 -2.069 -2.137", "Sc 0 -2.069 2.137", "Al 0 4.048 0", "Al 4.084 0.022 0", "Al -4.084 0.022 0", "Al 0 0.021 4.092", "Al 0 0.021 -4.092", "Al 0 -4.139 0", "Sc 4.057 -2.037 -2.036", "Sc -4.057 -2.037 2.036", "Sc 4.057 -2.037 2.036", "Sc -4.057 -2.037 -2.036", "Al 2.044 4.081 2.038", "Al 2.044 4.081 -2.038", "Al -2.044 4.081 -2.038", "Al -2.044 4.081 2.038"]}}, "run_times": ["r²SCAN relaxation of the perfect crystal in our DFT code (4 atoms): 6 s on 8 vCPUs (AMD EPYC).", "r²SCAN relaxations from several starts, without symmetry, in our DFT code, 3 runs (64 to 65 atoms): 694 to 851 s each on 16 vCPUs (AMD EPYC).", "r²SCAN search for lower electronic states in our DFT code, 3 runs (64 to 65 atoms): 164 to 195 s each on 16 vCPUs (AMD EPYC).", "PBEsol stresses of the perfect crystal, for its volume, in our DFT code (4 atoms): 9 s on 8 vCPUs (AMD EPYC).", "PBEsol search for lower electronic states in our DFT code, 3 runs (64 to 65 atoms): 75 to 106 s each on 16 vCPUs (AMD EPYC).", "RPBE stresses of the perfect crystal, for its volume, in our DFT code (4 atoms): 8 s on 8 vCPUs (AMD EPYC).", "RPBE search for lower electronic states in our DFT code, 3 runs (64 to 65 atoms): 71 to 94 s each on 16 vCPUs (AMD EPYC).", "r²SCAN relaxation in our DFT code, 3 runs (216 to 217 atoms): 116 to 265 s each on 16 vCPUs (AMD EPYC).", "r²SCAN residual resistivity in our DFT code, 8 runs (64 to 217 atoms): 48 to 456 s each on 16 vCPUs (AMD EPYC).", "PBEsol residual resistivity in our DFT code, 3 runs (216 to 217 atoms): 236 to 360 s each on 16 vCPUs (AMD EPYC).", "RPBE residual resistivity in our DFT code, 3 runs (216 to 217 atoms): 254 to 338 s each on 16 vCPUs (AMD EPYC).", "LAK stresses of the perfect crystal, for its volume, in our DFT code (4 atoms): 9 s on 8 vCPUs (AMD EPYC).", "LAK residual resistivity in our DFT code, 3 runs (216 to 217 atoms): 295 to 466 s each on 16 vCPUs (AMD EPYC).", "r²SCAN single point on the perfect supercell in our DFT code, 2 runs (64 to 216 atoms): 6 to 13 s each on 16 vCPUs (AMD EPYC).", "PBEsol single point on the perfect supercell in our DFT code (216 atoms): 13 s on 16 vCPUs (AMD EPYC).", "RPBE single point on the perfect supercell in our DFT code (216 atoms): 12 s on 16 vCPUs (AMD EPYC).", "r²SCAN stresses of the perfect crystal, for its volume, in our DFT code (4 atoms): 10 s on 8 vCPUs (AMD EPYC)."]}